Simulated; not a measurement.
{"formula": "Sr3Cr2NbO9", "space_group": "P-3m1", "property": "Bader charges", "method": {"name": "r²SCAN+U (U = 1 eV on Cr), with Bader's analysis of the density", "program": "our DFT code", "known_error": "In our tests on over 100 crystals, our DFT code's and VASP's mean charges of an element differed by 0.01 e in the median, and by about 0.3 e at most, in perchlorates, where our DFT code's match a calculation with all the electrons."}, "notes": ["Sites are numbered by element in the order of the structure's list, and are given only where an element's atoms differ by 0.05 e or more.", "A range is over the atoms of one site, which the magnetic order or its distortion makes unlike.", "A Bader charge is not an oxidation state: in a salt it's usually smaller, and in an alloy it also counts how the atoms share the space.", "Our own script averages the atoms' charges, and gives any maximum of the density on a bond between two like atoms of a non-metal or metalloid to those atoms.", "The remaining notes are on the crystal's structure and ground state.", "r²SCAN+U can choose the wrong magnetic order, or give one to a crystal that really has none."], "caution": "The crystal's structure or ground state is in some doubt; see the notes after the results.", "structure": {"cell": {"a": 5.513, "c": 6.769}, "sites": [["Sr", "1a", 0, 0, 0], ["Sr", "2d", "1/3", "2/3", 0.322], ["Cr", "2d", "1/3", "2/3", 0.8425], ["Nb", "1b", 0, 0, 0.5], ["O", "3e", 0.5, 0, 0], ["O", "6i", 0.1683, 0.8317, 0.669]], "relaxed_in": "r²SCAN+U (U = 1 eV on Cr)", "starting_structure": "a calculated one from the Alexandria database"}, "values": {"mean_charges_e": {"Sr": 1.63, "Cr": 2.0, "Nb": 2.81, "O": -1.3}, "charges_of_unlike_sites_e": {"O1": {"from": -1.33, "to": -1.23}, "O2": -1.31}, "mean_basin_volumes_Å3": {"Sr": 15.4, "Cr": 7.0, "Nb": 8.6, "O": 12.2}}, "ground_state": {"method": "r²SCAN+U", "program": "our DFT code", "energy_above_hull_meV_per_atom": 17, "magnetic_order": "antiferromagnetic"}, "notes_on_the_results": {"notes": ["The remaining notes are on the crystal's structure and ground state.", "The pattern of the opposed spins is in doubt, since the order that was lowest in rougher runs seems to lack a change of structure by which the ground state gained.", "In its magnetic order, a distortion strains the crystal by up to 1.0% and shifts atoms by up to 0.05 Å, which is averaged out in the structure that is given.", "In our tests on oxides of tetravalent or pentavalent Cr, so narrow a gap in r²SCAN with a U was typically a quarter of HSE06's. So it may be several times too narrow, though the only one that we could set against measurement was too wide."]}, "run_times": {"this_property": ["Our DFT code, r²SCAN+U single point with Bader charges (30 atoms, 144 k-points, spin-polarised): 2.7 min on 16 vCPUs (AMD EPYC)."]}}